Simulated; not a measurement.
{"formula": "NaAg2InF6", "space_group": "P2_1/c", "property": "effective masses", "method": {"name": "r²SCAN without spin–orbit coupling or phonons, as the bare bands' conductivity masses, averaged over each edge's carriers at 300 K", "program": "The DFT code and BoltzTraP2 26.3.1"}, "notes": ["A carrier's mass is the harmonic mean over directions.", "The distance to the next band is the least at one k-point, among the states within 0.1 eV of the edge.", "A density-of-states mass gives the effective density of states at 300 K, and can lie under the conductivity mass where a band isn't parabolic.", "Spin–orbit coupling on its heavy atoms can change the masses markedly.", "Values are capped at 50 mₑ. A heavier mass is only rough, and the interpolation's noise can make it far too light.", "Coordinates of k are in the reciprocal axes of the conventional cell.", "The remaining notes are on the crystal's structure and ground state.", "r²SCAN puts Cu's and Ag's filled d levels too high, so such a compound's gap is typically 1 to 2 eV too narrow, and can close."], "caution": "Some of these results are doubtful; see the notes after them.", "structure": {"cell": {"a": 5.775, "b": 5.942, "c": 9.993, "beta": 124.56}, "sites": [["Na", "2a", 0, 0, 0], ["Ag", "4e", 0.2275, 0.0552, 0.747], ["In", "2d", 0.5, 0, 0.5], ["F", "4e", 0.1575, 0.1925, 0.4468], ["F", "4e", 0.2464, 0.7151, 0.433], ["F", "4e", 0.3753, 0.0471, 0.2609]], "relaxed_in": "r²SCAN", "starting_structure": "a calculated one from the Alexandria database"}, "values": {"electron_mass_mₑ": 0.5, "electron_masses_by_direction_mₑ": {"along b": 0.49, "at 17° from a": 0.5, "at 17° from the normal to the ab plane": 0.51}, "electron_density_of_states_mass_mₑ": 0.5, "effective_density_of_conduction_states_at_300_K_per_cm3": 8.8e+18, "conduction_bottom_at": "Γ", "distance_to_the_next_conduction_band_eV": 2.3, "hole_mass_mₑ": 15, "hole_masses_by_direction_mₑ": {"along b": 9.5, "along a": 12, "normal to the ab plane": "over 50"}, "hole_density_of_states_mass_mₑ": 12, "effective_density_of_valence_states_at_300_K_per_cm3": 1.1e+21, "valence_top_at": "zone-boundary point k = (0.5, 0, 0)", "distance_to_the_next_valence_band_eV": 0.0}, "ground_state": {"method": "r²SCAN", "program": "dft", "energy_above_hull_meV_per_atom": 0, "magnetic_order": "none"}, "notes_on_the_results": {"notes": ["Holes, whose edge lies at the zone-boundary point k = (0.5, 0, 0): 9.46 mₑ along b, 12.4 along a and 78 normal to the ab plane, with a harmonic mean of 15.1. Their density-of-states mass, with all bands and valleys, is 12.2 mₑ. At the edge's own wavevector, the next band lies 0.04 eV lower. Among the states within 0.1 eV of the edge, that vertical distance falls to zero.", "The gap of these bands, 2.12 eV, is well under HSE06's with spin–orbit coupling, 3.53, so their edges may be other states than the real ones, or have other shapes."], "on_the_method": {"known_error": "We have no test on bands as narrow as its holes', whose masses depend strongly on the functional, and whose real carriers often hop as small polarons."}}, "run_times": {"this_property": ["r²SCAN single point with band energies, 5 runs (20 atoms, 36 k-points): from 11 s (bands at 63 k-points) to 55 s (bands at 320 k-points) on 16 vCPUs (Intel Xeon), summing to 2.1 min.", "BoltzTraP2, band interpolation and Boltzmann transport (20 atoms, 11 bands, 378 irreducible k-points): 6 s on 4 vCPUs (Intel Xeon).", "Together these used 34 vCPU-minutes."]}}